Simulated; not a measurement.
{"formula": "La2O2S", "space_group": "P-3m1", "property": "relaxed structure and ground state", "method": {"name": "BLYP", "program": "dft", "in_general": "The crystal is relaxed with density functional theory in a plane-wave PAW code, using BLYP, a GGA functional, with spin. DFT starts from a learned potential's guess (PET-MAD or PET-OMat) where that lies near the starting structure, and from the starting structure too where the guess goes far. A few collinear magnetic orders are tried wherever a moment survives, and the relaxation keeps the starting symmetry unless such an order lowers it. All this is at 0 K, for perfectly ordered crystals, without zero-point energy, spin–orbit coupling, a Hubbard U or long-range dispersion forces."}, "values": {"volume_Å3_per_atom": 20.81, "density_g_per_cm3": 5.46, "formation_energy_eV_per_atom": -3.293, "band_gap_eV": 3.02, "least_direct_gap_eV": 3.11, "magnetic_order": "none"}, "structure": {"cell": {"a": 4.12, "c": 7.077}, "sites": [["La", "2d", "1/3", "2/3", 0.2812], ["O", "2d", "1/3", "2/3", 0.6276], ["S", "1a", 0, 0, 0]], "relaxed_in": "BLYP", "starting_structure": "a measured one from the Crystallography Open Database", "before_relaxation": {"space_group": "P-3m1", "cell": {"a": 4.049, "c": 6.939}, "sites": [["La", "2d", "1/3", "2/3", 0.2793], ["O", "2d", "1/3", "2/3", 0.6287], ["S", "1a", 0, 0, 0]]}}, "measured": ["Measured at an unlisted temperature: a = 4.049 Å and c = 6.939 Å (Morosin, Acta Crystallographica B 29, 2647, 1973; COD 2106402). The relaxed volume is 5.6% larger. In the measured cell, the relaxed fractional coordinates put every atom within 0.02 Å of its measured place."], "notes_on_the_results": {"notes": ["Relaxed La₂O₂S: space group P-3m1, 5 atoms in the primitive cell, 20.81 Å³ per atom, 5.46 g/cm³", "Neighbours: La has 4 O (1 at 2.45 and 3 at 2.46 Å) and 3 S at 3.10 Å. O has 4 La (1 at 2.45 and 3 at 2.46 Å). S has 6 La at 3.10 Å. The shortest La–La distance is 3.90 Å.", "Formation energy: −3.293 eV per atom, from double hcp La (space group P6_3/mmc), O₂ molecules and orthorhombic S₈ (space group Fddd).", "Magnetism: no moments survive from a start with parallel spins.", "Band gap (BLYP): 3.02 eV, indirect, from A to Γ. The least direct gap is 3.11 eV, at Γ."]}, "run_times": {"this_calculation": ["BLYP single point, 2 runs (5 atoms): 5 s (144 k-points, spin-polarised) and 5 s (450 k-points) on 4 vCPUs.", "BLYP relaxation (5 atoms, 144 k-points, 6 steps): 7 s on 4 vCPUs (Intel Xeon).", "BLYP single point with band energies, 2 runs (5 atoms, 144 k-points): 4 s (bands at 6 k-points) and 5 s (bands at 69 k-points) on 4 vCPUs (Intel Xeon).", "Together these used 1.7 vCPU-minutes."]}}